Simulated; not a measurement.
{"formula": "Ca3SnO", "space_group": "Pm-3m", "property": "lattice thermal conductivity", "of": {"temperature_K": 600}, "method": {"name": "the phonons' Boltzmann equation with three-phonon, four-phonon and isotope scattering, and wave-like tunnelling between branches, on forces from r²SCAN", "program": "The DFT code, phono3py 4.13 and FourPhonon 1.3, with our own scripts for the force constants", "known_error": "In our test of r²SCAN near 300 K on 44 crystals that are bonded in three dimensions, it lay typically 13% above single crystals' measured values and 50% above polycrystals', and one in ten was off by a factor of 2."}, "notes": ["The conductivity is a mean over directions, for the perfect lattice as it is at 0 K, whether or not that survives to this temperature.", "The force constants were fitted to the forces in 74 randomly displaced supercells, without the long-range forces of Born charges, for which the crystal's gap in r²SCAN is too narrow.", "The strongest bonds set the cubic forces' share, which says little of a loosely held atom.", "The carriers' medians are weighted by the heat that each mode carries, and that of the free path needn't be the product of the other two. These medians follow whichever modes still carry the heat, so more scattering can raise them.", "Branches are counted from the lowest at each wavevector.", "The phonons' mesh has 2,197 wavevectors, and a listed mode's share of the heat is that of all its equivalent wavevectors together. The modes nearest Γ also stand for the longer waves that the mesh misses, so their shares, and those of the lowest frequencies, depend on the mesh. The four-phonon rates are sampled at random, so the lifetime and share of a mode that is scattered mostly that way can be far off.", "Tunnelling between branches is in the conductivity, and is left out of the shares of the heat and of the medians. Tunnelling isn't calculated again for any figure in grains, with one isotope or without four-phonon scattering.", "The grains' walls are taken to scatter every phonon.", "Wavevectors q are in the reciprocal axes of the conventional cell.", "The values leave out spin–orbit coupling.", "The remaining notes are on the crystal's structure and ground state.", "With spin–orbit coupling a gap in r²SCAN is usually too narrow, so it needn't be nearer the real one than the gap without."], "caution": "The crystal's structure or ground state is in some doubt; see the notes after the results.", "structure": {"cell": {"a": 4.817}, "sites": [["Ca", "3c", 0, 0.5, 0.5], ["Sn", "1a", 0, 0, 0], ["O", "1b", 0.5, 0.5, 0.5]], "relaxed_in": "r²SCAN", "starting_structure": "a measured one from the Crystallography Open Database"}, "values": {"conductivity_W_per_m_K": 3.3, "isotopically_pure_conductivity_W_per_m_K": 3.4, "conductivity_in_100_nm_grains_W_per_m_K": 2.8, "lattice_thermal_diffusivity_mm2_per_s": 1.8, "isochoric_heat_capacity_MJ_per_m3_K": 1.81, "heat_carriers": {"median_free_path_nm": 5.7, "median_speed_km_per_s": 2.7, "median_lifetime_ps": 2.9, "percent_of_heat_capacity_that_carries_half_the_heat": 3.9}, "frequency_below_which_heat_is_carried_cm-1": {"50%": 83, "90%": 213}, "percent_of_heat_by_frequency_cm-1": {"0 to 50": 26, "50 to 100": 31, "100 to 150": 19, "150 to 200": 12, "200 to 250": 6, "250 to 300": 2, "over 300": 4}, "percent_of_heat_by_branch": {"1": 17, "2": 21, "3": 20, "4": 3, "5": 6, "6": 8, "7 to 15": 24}, "modes_that_carry_the_most_heat": [{"branch": 3, "at": "q = (1/13, 1/13, 0)", "equivalent_wavevectors": 12, "frequency_cm-1": 43, "speed_km_per_s": 5.4, "lifetime_ps": 13, "percent_of_heat": 3.9}, {"branch": 3, "at": "q = (1/13, 0, 0)", "equivalent_wavevectors": 6, "frequency_cm-1": 30, "speed_km_per_s": 5.4, "lifetime_ps": 21, "percent_of_heat": 3.8}, {"branch": 2, "at": "q = (1/13, 1/13, 0)", "equivalent_wavevectors": 12, "frequency_cm-1": 28, "speed_km_per_s": 3.6, "lifetime_ps": 21, "percent_of_heat": 2.9}, {"branch": 1, "at": "q = (1/13, 0, 0)", "equivalent_wavevectors": 6, "frequency_cm-1": 20, "speed_km_per_s": 3.7, "lifetime_ps": 27, "percent_of_heat": 2.4}, {"branch": 2, "at": "q = (1/13, 0, 0)", "equivalent_wavevectors": 6, "frequency_cm-1": 20, "speed_km_per_s": 3.7, "lifetime_ps": 27, "percent_of_heat": 2.4}, {"branch": 3, "at": "q = (2/13, 1/13, 0)", "equivalent_wavevectors": 24, "frequency_cm-1": 64, "speed_km_per_s": 4.6, "lifetime_ps": 6.6, "percent_of_heat": 2.3}, {"branch": 2, "at": "q = (2/13, 1/13, 0)", "equivalent_wavevectors": 24, "frequency_cm-1": 44, "speed_km_per_s": 3.3, "lifetime_ps": 12, "percent_of_heat": 2.1}, {"branch": 3, "at": "q = (1/13, 1/13, 1/13)", "equivalent_wavevectors": 8, "frequency_cm-1": 53, "speed_km_per_s": 5.2, "lifetime_ps": 12, "percent_of_heat": 2.0}], "heat_capacity_weighted_anharmonic_linewidth_percent_of_frequency": 3.6, "cubic_forces_at_classical_thermal_displacements_percent_of_harmonic": 19, "four_phonon_percent_of_heat_carrying_phonons_scattering": 17, "tunnelling_percent_of_conductivity": 9}, "ground_state": {"method": "r²SCAN", "program": "dft", "energy_above_hull_meV_per_atom": 0, "magnetic_order": "none"}, "notes_on_the_results": {"notes": ["The conductivity would be 24% higher without four-phonon scattering, and unchanged in the relaxation-time approximation.", "Our own correction for the longest sound waves, which phono3py's mesh samples poorly, gives 7% of the conductivity.", "A separate calculation of its harmonic spectrum, by frozen waves, found no imaginary mode at its own wavevectors.", "The remaining notes are on the crystal's structure and ground state.", "In r²SCAN, a gap as narrow as this crystal's is often half the real one, or less."]}, "run_times": {"this_property": ["Drawing of randomly displaced supercells: 1 s on 4 vCPUs (AMD EPYC).", "r²SCAN single point, 8 runs: from 45 s (20 atoms, 3×3×3 k-mesh) to 68 s (20 atoms, 32 k-points) on 4 vCPUs (Intel Xeon), summing to 7.0 min.", "r²SCAN single point, 70 runs: from 13 s (20 atoms, 45 k-points) to 2.1 min (30 atoms, 3×3×3 k-mesh) on 16 vCPUs, summing to 30 min.", "phono3py and FourPhonon, phonon Boltzmann transport with three-phonon scattering and randomly sampled four-phonon processes, after a fit of force constants to given forces (5 atoms, 2,197 three-phonon q-points): 84 s on 16 vCPUs (AMD EPYC).", "Together these used 8.9 vCPU-hours."]}}